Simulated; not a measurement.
{"series": "CHCCHCHCHO* → CHCCHCHCO* + H*, on the clean faces of conductors", "what_changes": "the face", "about": "These values are gathered from the members' own records, and the series may have further members that aren't given here. A pair of members is compared in the methods that have both. The methods disagree on it if two put it in opposite orders, each by more than any stated margin, and it's otherwise too close to tell if one is within that margin. Signs are counted likewise. A percentage is null where the mean size is within the margin. Agreement between methods doesn't show that they're right.", "quantities": [{"quantity": "the reaction's energy, in eV", "methods_and_checks": ["Plane-wave PAW DFT. rev-vdW-DF2 made the structures and vibrations, from starts that learned potentials proposed, and r²SCAN+rVV10, optB88-vdW and RPBE are single points on those structures. optB88-vdW is close kin to rev-vdW-DF2, so their agreement shows little, and RPBE has no dispersion, so it binds large fragments too weakly. A star marks what is adsorbed. Each fragment is alone in its cell on a clean face, where a film that grows is crowded and rough. Energies are electronic, with no zero-point energy unless they say so. Against 9 binding energies of H, O and small molecules on Ru, Rh and Ir, derived from measurements, the mean absolute error was 0.33 eV (29% of the mean size) in rev-vdW-DF2, 0.49 (43%) in r²SCAN+rVV10, 0.33 (29%) in optB88-vdW and 0.29 (25%) in RPBE. In rev-vdW-DF2, all of them were too strong. RPBE's error is mostly that of NH₃ and two alkanes, which it binds too weakly or not at all. In rev-vdW-DF2, 7 differences between them of over 0.2 eV (0.61 on average) were 25% off, and 100% had the right sign. So rev-vdW-DF2 missed our pass mark (0.2 eV and 25%, with differences under 50% off and 85% right in sign). Trends between faces are barely tested. No measured case had a halogen, a precursor or a large ligand, or was on Mo or a compound."], "members": [{"member": "Mo(110)", "rev-vdW-DF2": -0.62, "r²SCAN+rVV10": -0.68, "optB88-vdW": -0.62, "RPBE": -0.61}, {"member": "Pt(111)", "rev-vdW-DF2": -0.72, "r²SCAN+rVV10": -0.79, "optB88-vdW": -0.62, "RPBE": -0.81}], "agreement": {"margin": 0.05, "all methods but RPBE": {"on_each_member's_sign": {"agree": 2, "disagree": 0}, "on_each_pair's_order": {"agree": 0, "disagree": 0, "too_close_to_tell": 1}}, "all methods": {"on_each_member's_sign": {"agree": 2, "disagree": 0}, "on_each_pair's_order": {"agree": 0, "disagree": 0, "too_close_to_tell": 1}}, "r²SCAN+rVV10 against rev-vdW-DF2": {"on_each_member's_sign": {"agree": 2, "disagree": 0}, "on_each_pair's_order": {"agree": 1, "disagree": 0}, "mean_difference": -0.065, "mean_absolute_difference_as_percent_of_the_mean_size": 9.7, "mean_absolute_difference_in_changes_between_members_as_percent_of_their_mean_size": 10.0}, "optB88-vdW against rev-vdW-DF2": {"on_each_member's_sign": {"agree": 2, "disagree": 0}, "on_each_pair's_order": {"agree": 0, "disagree": 0, "too_close_to_tell": 1}, "mean_difference": 0.05, "mean_absolute_difference_as_percent_of_the_mean_size": 7.5, "mean_absolute_difference_in_changes_between_members_as_percent_of_their_mean_size": 100.0}, "RPBE against rev-vdW-DF2": {"on_each_member's_sign": {"agree": 2, "disagree": 0}, "on_each_pair's_order": {"agree": 1, "disagree": 0}, "mean_difference": -0.04, "mean_absolute_difference_as_percent_of_the_mean_size": 7.5, "mean_absolute_difference_in_changes_between_members_as_percent_of_their_mean_size": 100.0}}}, {"quantity": "the barrier, as the rise from the reactants to the highest of them, the top and the products, in eV", "methods_and_checks": ["Plane-wave PAW DFT. rev-vdW-DF2 made the structures and vibrations, from starts that learned potentials proposed, and r²SCAN+rVV10, optB88-vdW and RPBE are single points on those structures. optB88-vdW is close kin to rev-vdW-DF2, so their agreement shows little, and RPBE has no dispersion, so it binds large fragments too weakly. A star marks what is adsorbed. Each fragment is alone in its cell on a clean face, where a film that grows is crowded and rough. Energies are electronic, with no zero-point energy unless they say so. Against 15 barriers of small molecules on Ru, Rh, Ir and NiAl, derived from measurements (three are those of functionals that match molecular beams, one of them RPBE), the mean absolute error was 0.41 eV (46% of the mean size) in rev-vdW-DF2, 0.50 (55%) in r²SCAN+rVV10, 0.35 (39%) in optB88-vdW and 0.16 (18%) in RPBE. On average rev-vdW-DF2 put the 7 from the gas 0.56 eV (77%) too low, the 5 splittings on the surface 0.29 eV (31%) too low and the 3 recombinations 0.28 eV (22%) too high. In rev-vdW-DF2, 29 differences between them of over 0.2 eV (0.87 on average) were 58% off, and 86% had the right sign. So rev-vdW-DF2 missed our pass mark (0.2 eV and 25%, with differences under 50% off and 85% right in sign). RPBE met it. Trends between faces are barely tested. No measured case had a halogen, a precursor or a large ligand, or was on Mo or a silicide."], "members": [{"member": "Mo(110)", "rev-vdW-DF2": 0.28, "r²SCAN+rVV10": 0.28, "optB88-vdW": 0.3, "RPBE": 0.29}, {"member": "Pt(111)", "rev-vdW-DF2": 0.44, "r²SCAN+rVV10": 0.49, "optB88-vdW": 0.5, "RPBE": 0.34}], "agreement": {"margin": 0.05, "all methods but RPBE": {"on_each_member's_sign": {"agree": 2, "disagree": 0}, "on_each_pair's_order": {"agree": 1, "disagree": 0}}, "all methods": {"on_each_member's_sign": {"agree": 2, "disagree": 0}, "on_each_pair's_order": {"agree": 0, "disagree": 0, "too_close_to_tell": 1}}, "r²SCAN+rVV10 against rev-vdW-DF2": {"on_each_member's_sign": {"agree": 2, "disagree": 0}, "on_each_pair's_order": {"agree": 1, "disagree": 0}, "mean_difference": 0.025, "mean_absolute_difference_as_percent_of_the_mean_size": 6.9, "mean_absolute_difference_in_changes_between_members_as_percent_of_their_mean_size": 31.2}, "optB88-vdW against rev-vdW-DF2": {"on_each_member's_sign": {"agree": 2, "disagree": 0}, "on_each_pair's_order": {"agree": 1, "disagree": 0}, "mean_difference": 0.04, "mean_absolute_difference_as_percent_of_the_mean_size": 11.1, "mean_absolute_difference_in_changes_between_members_as_percent_of_their_mean_size": 25.0}, "RPBE against rev-vdW-DF2": {"on_each_member's_sign": {"agree": 2, "disagree": 0}, "on_each_pair's_order": {"agree": 0, "disagree": 0, "too_close_to_tell": 1}, "mean_difference": -0.045, "mean_absolute_difference_as_percent_of_the_mean_size": 15.3, "mean_absolute_difference_in_changes_between_members_as_percent_of_their_mean_size": 68.7}}}]}